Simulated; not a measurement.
{"formula": "K2PbCeBr8", "space_group": "P2/m", "property": "orbital make-up of the electronic states", "method": {"name": "r²SCAN+rVV10, with Löwdin's projections of the states", "program": "our DFT code", "known_error": "In our tests on 61 crystals, our DFT code and VASP agreed within 0.05 eV on a centre and 1 point on a share nine times in ten, but another choice of orbitals often changes a share by 10 to 60% of itself, and typically moves a centre by 0.1 eV, or by 0.3 for an early metal's d and 0.7 for a metal's p."}, "notes": ["Our DFT code projects the states on free atoms' orbitals, made orthogonal by Löwdin's method, and our own script averages over energy, so counts and shares are approximate.", "A shell's centre is the mean energy of the middle 80% of its filled states, over all its element's atoms, and its marks are the means around their 10% and 90% points. Its count includes its share of the bonds, so a formally empty shell has one too.", "Energies are from the valence-band top, and states are counted down to −12 eV, or −17 for K 3p, Pb 6s, Pb 6p, Ce 5d and Br 4p. A shell may have gaps between its marks, so its centre is a mean and needn't be a level. Weight in a distant band can pull a mark far out, and the centre too.", "The shares of the highest filled and the lowest empty state are means over any states that are degenerate with them. Those within 0.3 eV can differ, since a flatter band nearby can outweigh that state.", "The rest of the states lies in shells that aren't named, such as most elements' outer s, or in no orbital, as between the atoms. Most metals' empty p shells aren't projected on, so their neighbours' counts and shares take in part of that weight.", "The d shell of Ce is wide enough to take in part of the neighbours' states, so its weight in the filled states can be too high.", "These states are calculated without spin–orbit coupling, which would split Br 4p, Ce 4f and Pb 6p.", "The remaining notes are on the crystal's structure and ground state.", "r²SCAN leaves the 4f electron of trivalent Ce at the Fermi level, which can make an insulator a metal. A partly filled 4f shell has several states in r²SCAN, and a calculation can end in one that is up to 0.1 eV per atom above the lowest.", "Without spin–orbit coupling, the gap in r²SCAN+rVV10 of a compound of Pb, Bi or Po can be far wider than the real one, as it is in PbTe and Bi₂Te₃."], "caution": "The crystal's structure or ground state is in some doubt; see the notes after the results.", "values": {"filled_shells": {"K 3p": {"electrons_per_atom": 6.0, "centre_eV": -12.26, "lower_mark_eV": -12.5, "upper_mark_eV": -12.1}, "Pb 6s": {"electrons_per_atom": 2.0, "centre_eV": -6.53, "lower_mark_eV": -7.7, "upper_mark_eV": -0.7}, "Pb 6p": {"electrons_per_atom": 1.3, "centre_eV": null, "lower_mark_eV": null, "upper_mark_eV": -1.7}, "Ce 5d": {"electrons_per_atom": 2.0, "centre_eV": null, "lower_mark_eV": null, "upper_mark_eV": -1.9}, "Ce 4f": {"electrons_per_atom": 1.0, "centre_eV": -1.62, "lower_mark_eV": -2.0, "upper_mark_eV": -0.8}, "Br 4p": {"electrons_per_atom": 5.4, "centre_eV": -1.74, "lower_mark_eV": -2.9, "upper_mark_eV": -0.6}}, "shares_within_0.3_eV_of_the_valence_band_top_percent": {"Br 4p": 85, "Pb 6s": 10, "Ce 4f": 2, "Ce 5d": 1, "the rest": 2}, "shares_within_0.3_eV_of_the_conduction_band_bottom_percent": {"Ce 4f": 96, "Br 4p": 4}, "shares_of_the_highest_filled_state_percent": {"Br 4p": 79, "Pb 6s": 12, "Ce 4f": 8, "the rest": 1}, "shares_of_the_lowest_empty_state_percent": {"Ce 4f": 100}}, "structure": {"cell": {"a": 6.545, "b": 8.987, "c": 7.67, "beta": 90.22}, "sites": [["K", "2i", 0, 0.2478, 0], ["Pb", "1g", 0.5, 0, 0.5], ["Ce", "1h", 0.5, 0.5, 0.5], ["Br", "2m", 0.2604, 0, 0.181], ["Br", "2n", 0.2834, 0.5, 0.1896], ["Br", "4o", 0.2513, 0.2716, 0.6297]], "relaxed_in": "r²SCAN+rVV10", "starting_structure": "a calculated one from the Alexandria database"}, "ground_state": {"method": "r²SCAN+rVV10", "program": "our DFT code", "energy_above_hull_meV_per_atom": 79, "magnetic_order": "none"}, "notes_on_the_results": {"notes": ["Part of Pb 6p lies far down, among the s bands, which pull its lower mark down to −13.6 eV, and can pull its centre too, which comes out at −3.65 eV, so neither is given as a value.", "Part of Ce 5d lies far down, among the s bands, which pull its lower mark down to −14.3 eV, and can pull its centre too, which comes out at −3.88 eV, so neither is given as a value.", "The highest energy at which K 3p holds most of the states is −12.07 eV, and the next band begins 4.90 eV above that.", "The remaining notes are on the crystal's structure and ground state.", "Its Ce comes out tetravalent, with no moment, which is doubtful in a compound without N, O, F or Cl: in our tests Ce was trivalent in all 30 such compounds that had a gap and a measured structure, though most of their formulas ask for that. So the real crystal, if it exists, may have moments on Ce, and then a narrower gap or none, whatever the method's usual error."]}, "run_times": {"this_property": ["Our DFT code, r²SCAN+rVV10 single point with density of states (12 atoms, 80 k-points, 504-point k-mesh for the density of states): 86 s on 16 vCPUs (Intel Xeon)."]}}